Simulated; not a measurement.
{"material": "amorphous Fe₇₂B₁₆Cr₆Si₆", "nominal_atomic_percent": {"B": 16.0, "Cr": 6.0, "Fe": 72.0, "Si": 6.0}, "how_its_cells_were_made": "The learned potential PET-OMat-S 1.0 cooled 4 melts of about 100 atoms (starting temperature 2300 to 2500 K) at 63 to 69 K/ps, with its pressure corrected to DFT's, to 45% of their starting temperature, and then to 300 K in a few ps. VASP, in r²SCAN at one k-point, with collinear spin from a ferromagnetic start, then relaxed each glass's atoms and volume at 0 K. So fast a quench leaves more disorder than a real glass has, and the composition may really crystallise or unmix.", "cell": "Number 4 of 4. One cell's values scatter about the glass's.", "atoms_in_the_cell": {"B": 16, "Cr": 6, "Fe": 72, "Si": 6}, "structure": {"method": "A learned potential's quench, relaxed in r²SCAN by VASP.", "cubic_cell_side_angstrom": 10.3, "positions_angstrom": {"B": [[8.5, 0.6, 5.34], [0.34, 3.03, 6.92], [10.12, 10.11, 8.23], [0.32, 9.44, 0.76], [9.34, 8.19, 4.47], [1.88, 9.27, 3.52], [6.73, 0.23, 10.3], [5.55, 2.2, 2.58], [3.0, 6.42, 0.59], [3.81, 9.37, 0.53], [9.35, 4.51, 4.05], [7.5, 5.89, 6.33], [2.03, 2.85, 3.96], [4.18, 3.66, 7.12], [4.92, 0.57, 5.87], [5.44, 0.55, 2.85]], "Cr": [[7.21, 2.25, 9.82], [4.69, 7.56, 1.44], [7.36, 4.76, 8.33], [8.38, 9.29, 0.98], [5.39, 9.39, 4.4], [9.38, 2.29, 4.47]], "Fe": [[9.9, 0.82, 10.04], [3.25, 3.71, 5.44], [9.51, 3.04, 8.73], [6.67, 1.39, 4.33], [7.47, 2.38, 7.26], [7.61, 5.6, 4.19], [2.06, 0.55, 0.77], [7.32, 1.2, 1.79], [5.3, 3.89, 3.67], [8.07, 0.25, 8.62], [0.04, 8.84, 2.74], [6.46, 5.66, 1.97], [8.64, 6.69, 7.79], [9.52, 6.43, 5.57], [5.44, 2.5, 6.11], [1.35, 1.41, 8.49], [3.42, 10.18, 8.99], [0.75, 4.16, 5.19], [1.59, 6.41, 9.3], [3.04, 9.84, 5.19], [5.53, 1.06, 8.42], [4.37, 7.49, 5.73], [1.17, 3.14, 0.1], [3.18, 4.53, 10.06], [8.87, 4.22, 6.38], [10.07, 7.27, 0.93], [2.79, 7.98, 7.32], [1.37, 9.02, 9.29], [4.91, 0.89, 0.76], [2.08, 8.21, 1.26], [9.75, 0.93, 2.17], [2.89, 7.42, 3.48], [5.82, 6.78, 7.75], [5.64, 4.98, 6.11], [6.18, 9.22, 1.83], [7.52, 6.92, 10.28], [9.0, 5.26, 1.95], [5.71, 7.17, 3.65], [2.31, 4.8, 3.47], [1.56, 1.8, 5.69], [1.64, 1.04, 3.19], [7.21, 7.81, 5.53], [3.71, 7.69, 9.43], [9.63, 1.24, 6.9], [7.59, 3.38, 2.69], [1.42, 5.38, 1.37], [9.66, 5.27, 9.88], [6.91, 0.01, 6.37], [9.15, 9.06, 6.47], [1.11, 8.14, 5.15], [9.39, 8.45, 9.23], [5.24, 5.81, 9.96], [3.98, 1.62, 4.17], [1.41, 9.91, 6.92], [5.73, 8.92, 9.69], [1.99, 6.03, 5.82], [3.48, 1.51, 7.09], [0.26, 6.37, 3.43], [3.63, 9.85, 2.55], [5.29, 3.47, 0.99], [2.21, 3.65, 7.87], [3.69, 5.62, 7.67], [7.41, 4.44, 0.27], [4.92, 9.22, 7.21], [0.32, 5.1, 7.66], [4.03, 5.32, 2.02], [7.97, 9.72, 3.71], [5.23, 3.53, 8.76], [8.14, 7.47, 2.75], [3.04, 2.82, 1.92], [0.43, 3.5, 2.65], [0.12, 10.23, 4.68]], "Si": [[9.2, 2.94, 0.9], [4.09, 5.66, 4.5], [3.4, 2.18, 9.67], [7.23, 3.48, 5.03], [0.51, 7.51, 7.38], [7.27, 8.53, 7.94]]}}, "density": {"method": "The volume that VASP's r²SCAN gave after the learned potential's quench.", "known_error": "Against 31 measured amorphous metals it was 3% high on average, and its root-mean-square error in a change was 9%.", "g_per_cm3": 7.1}}